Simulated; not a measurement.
{"formula": "Mo6RuGa", "space_group": "Pm-3", "property": "magnetic ground state among collinear orders", "method": {"name": "r²SCAN", "program": "dft", "known_error": "On metals with no moment on V to Ni or in an f shell in our tests, it told rightly whether a magnet has a net moment or is an antiferromagnet in 4 of 7, gave moments to 7 of 18 that have no magnetic order, and made weak magnets' moments several times too large. Its competing phases and elements may have used one too. Put on one zero, their energies agreed within 0.13 meV per atom in nine of ten, but about one magnetic run in fifty ended in another state."}, "notes": ["The moments are spins alone, and a site's is that within a sphere whose radius is about 0.4 of its atom's shortest bond.", "r²SCAN can give a metal moments that are too large, or that the real one lacks, and can choose the wrong order."], "caution": "Some of these results are doubtful; see the notes after them.", "structure": {"cell": {"a": 4.954}, "sites": [["Mo", "6f", 0.2514, 0, 0.5], ["Ru", "1a", 0, 0, 0], ["Ga", "1b", 0.5, 0.5, 0.5]], "relaxed_in": "r²SCAN", "starting_structure": "a calculated one, made by putting other elements into a structure from the Materials Project or the Crystallography Open Database and relaxing it with the learned potential PET-OMat"}, "values": {"magnetic_order": "ferromagnetic", "kind_of_order_is_decided_in_this_method": true, "net_moment_μB_per_formula_unit": 1.12, "magnetisation_T": 0.11, "site_moments_μB": {"Mo": 0.08, "Ru": 0.45}, "spin_polarisation_at_fermi_level_percent": -5, "list_of_orders": [{"order": "parallel spins", "energy_meV_per_magnetic_atom": 0}, {"order": "no moments", "energy_meV_per_magnetic_atom": 30}]}, "ground_state": {"method": "r²SCAN", "program": "dft", "energy_above_hull_meV_per_atom": 80}, "notes_on_the_results": {"notes": ["By their coarse meshes of k-points, the list's energies can be several meV off.", "The polarisation is averaged over about 0.1 eV, and is negative since it favours the minority spin.", "This is the lowest state found from six collinear starts. The list's distances and energies, per Ru, are from rougher runs with fewer k-points, on the structure relaxed from parallel spins. With the full k-points, and relaxed only where that promised a gain, the best other state lies 22 meV per Ru higher.", "The ground state leaves out spin–orbit coupling, which is strong on Ru, and can change or remove the moments, and with them the order and any gap."]}}